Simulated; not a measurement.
{"formula": "Hf2ZrN", "space_group": "Pnna", "property": "optical response and colour of a metal", "method": {"name": "r²SCAN", "program": "dft", "known_error": "In our tests on 21 metals, its reflectance near 633 nm missed the measured one by 4 percentage points in the median, but by 19 to 28 in copper, TiN and AuAl₂, and in an earlier test by 38 in VN."}, "notes": ["The spectrum is that of independent particles, without local fields or spin–orbit coupling. The free electrons' damping isn't calculated, but taken as 0.1 eV. The transitions between bands are smeared by 0.1 eV, and their lifetimes, which would smooth peaks and dips, are left out.", "A reflectance is a flat surface's at normal incidence, and the colour is that of its mirror reflection in daylight. They and ε are means over polarisations. The film is free-standing and has that mean ε, and the sunlight is AM1.5G. The sphere is far smaller than the wavelength, and a value for a range is a mean over photon energy.", "The lowest plasmon is taken as the first energy at which ε₁ rises through zero with an ε₂ under 2, or under 5 if that zero is sharp. The strongest peak of energy loss can lie far higher. Over 8 eV ε₁ often grazes zero, so the plasmon can be many eV wide, and another zero could have counted. Its energy hasn't been tested against measurement."], "values": {"unscreened_plasma_energy_of_free_electrons_eV": 1.51, "least_unscreened_plasma_energy_over_polarisations_eV": 1.17, "polarisation_of_plasmon_and_onset": "along b", "lowest_plasmon_eV": 16.75, "interband_onset_eV": null, "reflectance_percent": {"450 nm": 49, "550 nm": 49, "633 nm": 51, "650 nm": 52}, "permittivity_at_633_nm": {"ε1": 1.8, "ε2": 19}, "interband_ε2": {"0.5 eV": 54, "0.75 eV": 43, "1 eV": 34, "1.25 eV": 24, "1.5 eV": 21, "2 eV": 18, "3 eV": 11, "5 eV": 7.8}, "colour_CIELAB": {"L*": 76, "a*": 1, "b*": 1, "C*": 2}, "sunlight_absorbed_by_an_opaque_piece_percent": 47, "daylight_through_a_10_nm_film_percent": 27, "width_of_hyperbolic_range_eV": 0.0, "absorption_of_a_small_sphere_in_water_um2_per_um3": {"400 to 700 nm": 17, "700 to 1350 nm": 5.4}, "mean_interband_ε2_from_800_to_2500_nm": 33}, "structure": {"cell": {"a": 5.611, "b": 5.157, "c": 9.801}, "sites": [["Hf", "8e", 0.0766, 0.2465, 0.0786], ["Zr", "4d", 0.5959, 0.25, 0.25], ["N", "4c", 0.25, 0, 0.9209]], "relaxed_in": "r²SCAN", "starting_structure": "a calculated one from the Alexandria database"}, "ground_state": {"method": "r²SCAN", "program": "dft", "energy_above_hull_meV_per_atom": 9, "magnetic_order": "none"}, "notes_on_the_results": {"notes": ["The free electrons' plasma energy is 1.51 eV (1.2 along a, 2.0 along b and 1.2 along c). The plasmon is given for light polarised along b, where the crystal conducts best. That polarisation's ε₁ first rises through zero at 1.54 eV, but with an ε₂ of 19 that is too damped to count as a plasmon. The lowest zero that is sharp, or has little loss, is the plasmon at 16.75 eV.", "For light polarised along b, the ε₂ of the transitions between bands is already over 1 at 0.3 eV, the lowest energy that is looked at, so no onset is given. A clear window, in which it stays under 1 just above the plasmon, is looked for only where the plasmon lies under 5 eV.", "At 633 nm, by axis, ε is 5.0 + 17i along a, −1.6 + 18i along b and 2.1 + 21i along c. Depending on the polarisation, it reflects 47% along a, 54% along b and 53% along c, a contrast of 7 points.", "The absorption of a small sphere of it in water has no strong, clear peak between 0.5 and 5 eV, but rises to 48 μm² per μm³ by 5 eV. The sphere's plasmon needs ε₁ near −3.5 and a small ε₂.", "From 0.3 eV, the lowest energy that is looked at, to 1.54 eV, ε₁ is negative for one polarisation and positive for another, and that is the widest of several such stretches. But to count as hyperbolic it has to be larger in size than ε₂ in both, and no such range is 0.05 eV wide. Within that stretch it comes nearest at 0.52 eV, where ε is 30 + 36i along a, −24 + 72i along b and 19 + 52i along c."]}, "run_times": {"this_property": ["r²SCAN single point with independent-particle optics (16 atoms, 216 k-points, 283 bands, k·p interpolation between the k-points): 5.8 min on 4 vCPUs (AMD EPYC)."]}}